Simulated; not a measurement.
{"formula": "Pd5Au6", "space_group": "Cmmm", "property": "optical response and colour of a metal", "method": {"name": "r²SCAN", "program": "dft", "known_error": "In our tests on 21 metals, its reflectance near 633 nm missed the measured one by 4 percentage points in the median, but by 19 to 28 in copper, TiN and AuAl₂, and in an earlier test by 38 in VN."}, "notes": ["The spectrum is that of independent particles, without local fields or spin–orbit coupling. The free electrons' damping isn't calculated, but taken as 0.1 eV. The transitions between bands are smeared by 0.1 eV, and their lifetimes, which would smooth peaks and dips, are left out.", "A reflectance is a flat surface's at normal incidence, and the colour is that of its mirror reflection in daylight. They and ε are means over polarisations. The film is free-standing and has that mean ε, and the sunlight is AM1.5G. The sphere is far smaller than the wavelength, and a value for a range is a mean over photon energy.", "r²SCAN puts the filled d bands of Au too high, so any transitions from them begin too low, in a true metal by some tenths of an eV.", "The lowest plasmon is taken as the first energy at which ε₁ rises through zero with an ε₂ under 2, or under 5 if that zero is sharp."], "values": {"unscreened_plasma_energy_of_free_electrons_eV": 4.84, "least_unscreened_plasma_energy_over_polarisations_eV": 4.6, "polarisation_of_plasmon_and_onset": "none, as they are those of the mean ε", "lowest_plasmon_eV": null, "interband_onset_eV": null, "reflectance_percent": {"450 nm": 51, "550 nm": 57, "633 nm": 60, "650 nm": 61}, "permittivity_at_633_nm": {"ε1": -6.8, "ε2": 16}, "interband_ε2": {"0.5 eV": 50, "0.75 eV": 35, "1 eV": 33, "1.25 eV": 29, "1.5 eV": 22, "2 eV": 16, "3 eV": 10, "5 eV": 4.9}, "plasmonic_quality_−ε1/ε2_at_633_nm": 0.41, "colour_CIELAB": {"L*": 80, "a*": 1, "b*": 5, "C*": 5}, "sunlight_absorbed_by_an_opaque_piece_percent": 36, "daylight_through_a_10_nm_film_percent": 29, "width_of_hyperbolic_range_eV": 0.0, "absorption_of_a_small_sphere_in_water_um2_per_um3": {"400 to 700 nm": 20, "700 to 1350 nm": 5.2}, "mean_interband_ε2_from_800_to_2500_nm": 32}, "structure": {"cell": {"a": 4.474, "b": 13.413, "c": 6.298}, "sites": [["Pd", "2a", 0, 0, 0], ["Pd", "4i", 0, 0.3327, 0], ["Pd", "4j", 0, 0.3286, 0.5], ["Au", "4l", 0, 0.5, 0.2663], ["Au", "8n", 0, 0.159, 0.2576]], "relaxed_in": "r²SCAN", "starting_structure": "a calculated one from the Alexandria database"}, "ground_state": {"method": "r²SCAN", "program": "dft", "energy_above_hull_meV_per_atom": 97, "magnetic_order": "none"}, "notes_on_the_results": {"notes": ["The free electrons' plasma energy is 4.84 eV (4.6 along a, 5.0 along b and 4.9 along c). The mean ε₁ first rises through zero at 5.72 eV, but with an ε₂ of 4.4 that is too damped to count as a plasmon. With such a loss a zero counts only if its width is under a fifth of its energy, and this one's width is more than that energy. The mean ε has no plasmon up to 24 eV.", "The mean ε₂ of the transitions between bands is already over 1 at 0.3 eV, the lowest energy that is looked at, so no onset is given.", "The absorption of a small sphere of it in water has no strong, clear peak between 0.5 and 5 eV, but rises to 82 μm² per μm³ by 5 eV. The sphere's plasmon needs ε₁ near −3.5 and a small ε₂.", "From 5.45 eV to 5.75 eV, ε₁ is negative for one polarisation and positive for another, and that is the widest of several such stretches. But to count as hyperbolic it has to be larger in size than ε₂ in both, and no such range is 0.05 eV wide. Within that stretch it comes nearest at 5.69 eV, where ε is −0.07 + 4.3i along a, −0.07 + 4.4i along b and 0.06 + 4.5i along c."]}, "run_times": {"this_property": ["r²SCAN single point with independent-particle optics (11 atoms, 320 k-points, 80-point k-mesh for the optics, 185 bands, k·p interpolation between the k-points): 3.9 min on 4 vCPUs (Intel Xeon)."]}}